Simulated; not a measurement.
{"formula": "Cs3AuSn4", "space_group": "Pmmn", "property": "Bader charges", "method": {"name": "r²SCAN, with Bader's analysis of the density", "program": "our DFT code", "known_error": "In our tests on over 100 crystals, our DFT code's and VASP's mean charges of an element differed by 0.01 e in the median, and by about 0.3 e at most, in perchlorates, where our DFT code's match a calculation with all the electrons."}, "notes": ["A Bader charge is not an oxidation state: in a salt it's usually smaller, and in an alloy it also counts how the atoms share the space.", "Our own script averages the atoms' charges, and gives any maximum of the density on a bond between two like atoms of a non-metal or metalloid to those atoms.", "The values leave out spin–orbit coupling.", "The remaining notes are on the crystal's structure and ground state.", "In an intermetallic compound, boride, carbide or silicide of a transition metal, the gap in r²SCAN can be too wide as well as too narrow."], "values": {"mean_charges_e": {"Cs": 0.74, "Au": -0.85, "Sn": -0.34}, "mean_basin_volumes_Å3": {"Cs": 43.7, "Au": 33.9, "Sn": 44.6}}, "structure": {"origin_choice": 2, "cell": {"a": 7.584, "b": 13.907, "c": 6.654}, "sites": [["Cs", "2a", 0.25, 0.25, 0.0516], ["Cs", "4e", 0.25, 0.01, 0.6642], ["Au", "2b", 0.25, 0.75, 0.8121], ["Sn", "4e", 0.25, 0.639, 0.164], ["Sn", "4f", 0.5461, 0.25, 0.5407]], "relaxed_in": "r²SCAN", "starting_structure": "a calculated one from the Alexandria database"}, "ground_state": {"method": "r²SCAN", "program": "our DFT code", "energy_above_hull_meV_per_atom": 0, "magnetic_order": "none"}, "notes_on_the_results": {"notes": ["The basins leave out 2% of the cell, where the density is under 0.001 electrons per bohr³."]}, "run_times": {"this_property": ["Our DFT code, r²SCAN single point with Bader charges (16 atoms, 72 k-points): 68 s on 4 vCPUs (Intel Xeon)."]}}